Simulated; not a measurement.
{"formula": "K4AgPu3O12", "space_group": "C2/m", "property": "Bader charges", "method": {"name": "r²SCAN+U (U = 1 eV on Pu), with Bader's analysis of the density", "program": "our DFT code", "known_error": "In our tests on over 100 crystals, our DFT code's and VASP's mean charges of an element differed by 0.01 e in the median, and by about 0.3 e at most, in perchlorates, where our DFT code's match a calculation with all the electrons."}, "notes": ["Sites are numbered by element in the order of the structure's list, and are given only where an element's atoms differ by 0.05 e or more.", "A Bader charge is not an oxidation state: in a salt it's usually smaller, and in an alloy it also counts how the atoms share the space.", "Our own script averages the atoms' charges, and gives any maximum of the density on a bond between two like atoms of a non-metal or metalloid to those atoms.", "The values leave out spin–orbit coupling.", "The remaining notes are on the crystal's structure and ground state.", "With spin–orbit coupling a gap in r²SCAN+U is usually too narrow, so it needn't be nearer the real one than the gap without.", "r²SCAN+U can choose the wrong magnetic order, or give one to a crystal that really has none.", "With a U, an order of the f orbitals can distort a crystal far more than it really does."], "caution": "The crystal's structure or ground state is in some doubt; see the notes after the results.", "structure": {"cell": {"a": 12.091, "b": 12.092, "c": 8.531, "beta": 90.01}, "sites": [["K", "4i", 0.25, 0, 0.2494], ["K", "4i", 0.2503, 0, 0.7497], ["K", "8j", 0.0002, 0.25, 0.7498], ["Ag", "2a", 0, 0, 0], ["Ag", "2d", 0, 0.5, 0.5], ["Pu", "2b", 0, 0.5, 0], ["Pu", "2c", 0, 0, 0.5], ["Pu", "4e", 0.25, 0.25, 0], ["Pu", "4f", 0.25, 0.25, 0.5], ["O", "4i", 0.0075, 0, 0.2796], ["O", "4i", 0.4933, 0, 0.2205], ["O", "8j", 0.1205, 0.379, 0.0081], ["O", "8j", 0.1209, 0.1206, 0.5086], ["O", "8j", 0.1397, 0.3566, 0.4948], ["O", "8j", 0.1432, 0.1399, 0.9919], ["O", "8j", 0.2499, 0.242, 0.25]], "relaxed_in": "r²SCAN+U (U = 1 eV on Pu)", "starting_structure": "a calculated one from the Alexandria database"}, "values": {"mean_charges_e": {"K": 0.87, "Ag": 0.81, "Pu": 2.7, "O": -1.03}, "charges_of_unlike_sites_e": {"Pu1": 2.75, "Pu2": 2.75, "Pu3": 2.68, "Pu4": 2.68, "O1": -0.95, "O2": -0.95, "O3": -1.1, "O4": -1.1, "O5": -0.96, "O6": -0.96, "O7": -1.13}, "mean_basin_volumes_Å3": {"K": 18.6, "Ag": 17.9, "Pu": 13.5, "O": 14.9}}, "ground_state": {"method": "r²SCAN+U", "program": "our DFT code", "energy_above_hull_meV_per_atom": 14, "magnetic_order": "ferromagnetic", "kind_of_order_is_decided_in_this_method": false}, "notes_on_the_results": {"notes": ["The remaining notes are on the crystal's structure and ground state.", "The crystal's relaxation began in space group Im-3m with 20 atoms in the primitive cell, and didn't keep that symmetry.", "The ground state's moments on plutonium are the spins alone, without the orbital moments that spin–orbit coupling brings. The real moments on plutonium, and their order, may be quite different, or they may vanish.", "The ground state's band edges weren't searched for again with spin–orbit coupling, so its gap with that may be too wide."]}, "run_times": {"this_property": ["Our DFT code, r²SCAN+U single point with Bader charges (40 atoms, 54 k-points, spin-polarised): 2.5 min on 16 vCPUs (Intel Xeon)."]}}